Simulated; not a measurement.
{"formula": "Ca10(PO4)6Te", "space_group": "P-3", "property": "surface energy and band edges", "of": {"face": "(0 1 -1 1)", "termination": "O, with Ca at 0.39 Å and O at 0.71 Å beneath it as cut"}, "method": {"name": "r²SCAN on a slab, with HSE06 for the band edges that are marked so", "program": "dft", "known_error": "In our tests on ten faces, ionisation energies were on average 0.4 eV off in HSE06 and 0.8 in r²SCAN, and up to 1.1 and 1.7 too low (MgO), and seven faces' affinities 0.3 and 0.4 eV off on average, and up to 0.9 and 1.2; the surface energy is untested."}, "notes": ["The band edges are the crystal's own, and leave out the face's states in the gap.", "The cut isn't flat, but goes round some atoms.", "The cut breaks 15.5 Ca–O (2.34 to 2.64 Å) and 1.9 Ca–Te (3.10 Å) bonds per nm², besides 3.9 Ca–O (3.13 Å) contacts, for the two new faces together.", "The slab is bare and stoichiometric. A learned potential (PET-OMat) chose its cut and starting positions, from which r²SCAN relaxed it, with its middle held. A reconstruction may have been missed.", "The remaining notes are on the crystal's structure and ground state.", "The gap in r²SCAN is typically 20 to 30% too narrow, by our tests.", "With spin–orbit coupling a gap in r²SCAN is usually too narrow, so it needn't be nearer the real one than the gap without."], "caution": "Some of these results are doubtful; see the notes after them.", "values": {"surface_energy_J_per_m2": 0.81, "ionisation_energy_eV": 4.59, "electron_affinity_eV": 0.66, "ionisation_energy_hse06_eV": 4.99, "electron_affinity_hse06_eV": 0.35, "gap_at_face_eV": 2.65, "filled_surface_states_above_valence_top_eV": 0.46, "empty_surface_states_below_conduction_bottom_eV": 0.82, "tensile_surface_stress_averaged_over_directions_N_per_m": -0.7, "outer_atoms_move_out_from_slab_middle_A": {"O": 0.01}}, "structure": {"cell": {"a": 9.58, "c": 6.847}, "sites": [["Ca", "2d", "1/3", "2/3", 0.0098], ["Ca", "2d", "1/3", "2/3", 0.5187], ["Ca", "6g", 0.0176, 0.273, 0.7398], ["P", "6g", 0.0302, 0.4024, 0.2476], ["O", "6g", 0.0735, 0.3096, 0.3977], ["O", "6g", 0.0965, 0.3964, 0.0461], ["O", "6g", 0.1171, 0.5838, 0.3031], ["O", "6g", 0.1548, 0.6706, 0.7523], ["Te", "1a", 0, 0, 0]], "relaxed_in": "r²SCAN", "starting_structure": "a guess, made by putting other elements into another crystal's structure, and relaxing or resizing it with learned potentials", "slab": {"atoms": 123, "thickness_A": 15.8, "surface_cell": {"a": 9.58, "b": 11.77, "gamma": 114.0}}}, "ground_state": {"method": "r²SCAN", "program": "dft", "energy_above_hull_meV_per_atom": 0, "magnetic_order": "none"}, "notes_on_the_results": {"notes": ["The lowest of the face's empty states lies only 1.47 eV under the vacuum level, and so may reach well outside the face.", "The values leave out spin–orbit coupling, which takes the crystal's gap from 3.93 to 3.75 eV, and can move both band edges.", "The remaining notes are on the crystal's structure and ground state.", "The ground state's band edges weren't searched for again with spin–orbit coupling, so its gap with that may be too wide."]}, "run_times": {"this_property": ["The learned potential PET-OMat, first guess at the structure, which DFT may not use (41 atoms): 8 s on 4 vCPUs (AMD EPYC).", "The learned potential PET-OMat, screening and relaxations of candidate slabs, 4 runs: from 4.5 min (at most 128 atoms, 1 face) to 18 min (at most 128 atoms, 9 faces) on 16 vCPUs (AMD EPYC), summing to 44 min.", "r²SCAN relaxation in a fixed cell, 6 runs (4 k-points, cell with vacuum): from 73 s (123 atoms, 7 steps) to 2.9 min (123 atoms, 8 steps) on 16 vCPUs (Intel Xeon), summing to 11 min.", "r²SCAN single point, 12 runs: from 14 s (41 atoms, 36 k-points) to 11 min (123 atoms, 30 k-points, cell with vacuum) on 16 vCPUs (Intel Xeon), summing to 29 min.", "r²SCAN single point, 2 runs (41 atoms, 30 k-points): 38 to 53 s each on 4 vCPUs (Intel Xeon).", "r²SCAN single point with band energies, 3 runs (123 atoms, cell with vacuum): from 2.1 min (9 k-points, bands at 6 k-points) to 4.2 min (6 k-points, bands at 14 k-points) on 16 vCPUs (Intel Xeon), summing to 10 min.", "r²SCAN single point with band energies, 2 runs (41 atoms, 12 k-points, bands at 1 k-point): 19 to 20 s each on 4 vCPUs (Intel Xeon).", "HSE06 single point with band energies (41 atoms, 12 k-points, bands at 1 k-point): 40 s on 16 vCPUs (Intel Xeon).", "HSE06 single point, 2 runs (82 atoms, 4 k-points, cell with vacuum): 2.6 to 3.3 min each on 16 vCPUs.", "Together these used 27 vCPU-hours.", "These runs were for 4 cuts of its faces together."]}}